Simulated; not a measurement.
{"formula": "AgCrF6", "space_group": "P-1", "property": "lattice thermal conductivity", "of": {"temperature_K": 600}, "method": {"name": "the phonons' Boltzmann equation with three-phonon, four-phonon and isotope scattering but none by spins, and wave-like tunnelling between branches, on forces from r²SCAN+U", "program": "The DFT code, phono3py 4.13 and FourPhonon 1.3, with our own scripts for the force constants", "known_error": "In our tests near 300 K, some in PBEsol, crystals that were too anharmonic for this method or had imaginary modes came out at 0.3 to 4 times the measured value."}, "notes": ["The crystal is taken as perfectly ordered, and any mixing of its elements on one kind of site, as in a solid solution, would usually lower the conductivity, and greatly if their masses differ widely.", "The forces are those of the ferrimagnetic state that was calculated, at 0 K. Heat that the spins carry is left out, and so is their scattering of phonons. That scattering would lower the lattice's part, above all where the spins are disordered. In our test at 300 K, MnF₂, MnO and MnTe, and NiO and Fe₂O₃ with a U, came out at 0.7 to 1.4 times their measured conductivities, but Cr₂O₃ at 3.4 times.", "An element's sites are numbered in the order in which the structure lists them.", "Wavevectors q are in the reciprocal axes of the conventional cell.", "The remaining notes are on the crystal's structure and ground state.", "r²SCAN+U can choose the wrong magnetic order, or give one to a crystal that really has none.", "With a U, an order of the d orbitals can distort a crystal far more than it really does."], "caution": "Some of these results are doubtful; see the notes after them.", "structure": {"cell": {"a": 4.902, "b": 5.03, "c": 5.399, "alpha": 113.91, "beta": 91.47, "gamma": 118.26}, "sites": [["Ag", "1a", 0, 0, 0], ["Cr", "1f", 0.5, 0, 0.5], ["F", "2i", 0.1423, 0.5944, 0.287], ["F", "2i", 0.2708, 0.1432, 0.7192], ["F", "2i", 0.4288, 0.1643, 0.2654]], "relaxed_in": "r²SCAN+U (U = 1 eV on Cr)", "starting_structure": "a guess, made by putting other elements into a structure that a learned potential had relaxed, and scaling its cell"}, "values": {"conductivity_W_per_m_K": null}, "ground_state": {"method": "r²SCAN+U", "program": "dft", "energy_above_hull_meV_per_atom": 0, "magnetic_order": "ferrimagnetic"}, "notes_on_the_results": {"notes": ["The conductivity isn't settled, since at 600 K the calculated widths of its phonons are on average 9.0% of their frequencies, and we trust this perturbation theory only up to 8%. The fitted force constants give no imaginary phonon.", "The solution itself came to 1.62 W/(m K), as a mean over directions. That and the figures below may be far off, and count as no values. In our tests, crystals that were too anharmonic mostly came out at 0.4 to 0.9 times their measured conductivities, but CuI at 4 times. The force constants were fitted to the forces in 46 randomly displaced supercells, with Born charges found by perturbation theory with PBEsol+U, on the crystal as relaxed in that, with a U of 5 eV on Ag and 2.8 eV on Cr.", "By direction, the solution came to 1.85 W/(m K) along a, 1.33 along b and 2.10 along c, and its principal values are 0.90, 1.73 and 2.24. The lowest lies 4° from the normal to a and c.", "The heat capacity is 3.04 MJ/(m³ K). In displacements as large as classical thermal motion's, the cubic forces are 27% of the harmonic ones. The strongest bonds set that figure, which says little of a loosely held atom. Over all the modes, most of which carry little heat, the phonons' widths are on average 9.0% of their frequencies. Four-phonon collisions make 30% of the scattering of those that carry the heat.", "Half of the heat is carried by phonons below 47 cm⁻¹, and nine tenths below 260, in a spectrum that reaches 721. Half is carried by free paths of over 5.4 nm, in modes that hold 1.4% of the heat capacity. Half is carried by phonons that are faster than 2.4 km/s, and half by those that live longer than 2.0 ps. These medians follow whichever modes still carry the heat, so more scattering can raise them. Those figures are of the mean over directions. In the worst one, half of the heat is carried by modes that hold 0.58% of the heat capacity, and the carriers' velocities have a median component that way of 1.6 km/s, and their lifetimes a median of 2.0 ps. In the best, those are 0.73%, 2.2 km/s and 2.3 ps.", "By frequency, in steps of 50 cm⁻¹ from zero, the shares of the heat are 54, 27, 5, 3, 1, 1, 2, 2 and 1%, with 4% above 450. By branch, counted from the lowest at each wavevector, the first 6 carry 28, 30, 20, 2, 2 and 1%, and the other 18 together 16%.", "These are the 8 modes with the largest shares of the heat on this mesh of 1,331 wavevectors, each with its number of equivalent wavevectors, its frequency, speed and lifetime, and their joint share: branch 2 at q = (0, 1/11, −1/11), ×2, 18 cm⁻¹, 4.1 km/s, 14 ps, 2.1%; branch 3 at q = (0, 0, 1/11), ×2, 25 cm⁻¹, 4.2 km/s, 14 ps, 2.1%; branch 3 at q = (1/11, 0, 0), ×2, 26 cm⁻¹, 4.6 km/s, 8.3 ps, 1.7%; branch 3 at q = (1/11, −1/11, 0), ×2, 24 cm⁻¹, 4.0 km/s, 10 ps, 1.5%; branch 1 at q = (1/11, −1/11, 0), ×2, 17 cm⁻¹, 3.5 km/s, 11 ps, 1.3%; branch 3 at q = (0, 1/11, −1/11), ×2, 24 cm⁻¹, 4.1 km/s, 8.1 ps, 1.2%; branch 2 at q = (1/11, 0, 0), ×2, 22 cm⁻¹, 3.7 km/s, 8.0 ps, 1.1%; branch 2 at q = (1/11, 0, −1/11), ×2, 15 cm⁻¹, 2.1 km/s, 23 ps, 0.9%. The modes nearest Γ also stand for the longer waves that the mesh misses, so their shares, and those of the lowest frequencies, depend on the mesh. The four-phonon rates are sampled at random, so the lifetime and share of a mode that is scattered mostly that way can be far off.", "It would be 36% higher without four-phonon scattering, the same with one isotope of each element, and the same by relaxation times, which treat every collision as resisting the flow. Tunnelling between modes gives 26% of it, or 0.43 W/(m K), which is left out of the shares of the heat above. Our own correction for the longest sound waves, which phono3py's mesh samples poorly, gives 8% of the conductivity. In grains of 100 nm, whose walls scatter every phonon, it is 1.49 W/(m K), or 92% as much. That includes 0.43 W/(m K) of tunnelling, which was calculated again with the walls' scattering added to the modes' widths. Of the heat in those grains, tunnelling aside, half is carried below 51 cm⁻¹ and nine tenths below 302, and the lowest three branches carry 76%. With tunnelling, the conductivity within such a grain is 1.69 W/(m K) along a, 1.22 along b and 1.93 along c. Tunnelling isn't calculated again for the mean values without four-phonon scattering and with one isotope of each element, but is held at 0.43 W/(m K).", "By the fitted force constants, the lowest optical mode at Γ is 112 cm⁻¹, with 100% of its kinetic energy on F (45% on F2 and 32% on F1); and the lowest mode of the waves that double the cell, at q = (0, 1/2, 0), is 36 cm⁻¹, moving the atoms mostly along a, with 45% of its kinetic energy on Ag, 36% on F (14% on F3 and 13% on F2) and 19% on Cr. Under 40 cm⁻¹ the fit can be off by tens of cm⁻¹, and can hide a weak instability. A mode can be low because its atoms are heavy, so these shares needn't show which atom is held most loosely.", "At 600 K its phonons are strongly damped. Heat then also shifts their frequencies, which is left out, and can change the value by a third or more.", "A separate calculation of its harmonic spectrum, by frozen waves, found no imaginary mode at its own wavevectors.", "The remaining notes are on the crystal's structure and ground state.", "The crystal's relaxation began in space group R-3 with 8 atoms in the primitive cell, and didn't keep that symmetry.", "The crystal has moments on Ag, which has no U, and in our tests on such compounds the gap in r²SCAN+U was typically a third of HSE06's."]}, "run_times": {"this_property": ["Drawing of randomly displaced supercells: 3 s on 4 vCPUs (AMD EPYC).", "r²SCAN+U single point, 50 runs (spin-polarised): from 79 s (128 atoms, 4 k-points) to 13 min (160 atoms, 2×2×2 k-mesh) on 16 vCPUs, summing to 3.3 h.", "PBEsol+U single point, 4 runs (spin-polarised): from 12 s (8 atoms, 392 k-points) to 59 s (32 atoms, 128 k-points) on 16 vCPUs (Intel Xeon), summing to 2.1 min.", "PBEsol+U search for the lowest filling of the orbitals (32 atoms, 8 k-points, spin-polarised, light settings): 4.2 min on 4 vCPUs (Intel Xeon).", "PBEsol+U relaxation, 3 runs (32 atoms, spin-polarised): from 70 s (54 k-points, 10 steps) to 95 s (54 k-points, 8 steps) on 16 vCPUs (Intel Xeon), summing to 4.0 min.", "PBEsol+U single point with band energies, 2 runs (8 atoms, 392 k-points, spin-polarised): 13 s (bands at 60 k-points) and 17 s (bands at 588 k-points) on 16 vCPUs (Intel Xeon).", "PBEsol+U DFPT permittivity and Born charges with their ground state (8 atoms, 392 k-points, further k-points of its own for the field's response, spin-polarised): 1.8 min on 16 vCPUs (Intel Xeon).", "phono3py and FourPhonon, phonon Boltzmann transport with three-phonon scattering and randomly sampled four-phonon processes, after a fit of force constants to given forces (8 atoms, 1,331 three-phonon q-points): 9.6 min on 16 vCPUs (Intel Xeon).", "Together these used 58 vCPU-hours."]}}